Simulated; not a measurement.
{"formula": "Hg2SiS4", "space_group": "I-42m", "property": "effective masses", "method": {"name": "r²SCAN+rVV10 without spin–orbit coupling or phonons, as the bare bands' conductivity masses, averaged over each edge's carriers at 300 K", "program": "The DFT code and BoltzTraP2 26.3.1", "known_error": "In our tests against HSE06 with spin–orbit coupling, r²SCAN's mean masses were 8% off for the electrons of 12 semiconductors and 13% off for the holes of nine, which were mostly too light."}, "notes": ["A carrier's mass is the harmonic mean over directions.", "The distance to the next band is the least at one k-point, among the states within 0.1 eV of the edge.", "Coordinates of k are in the reciprocal axes of the conventional cell.", "The remaining notes are on the crystal's structure and ground state.", "The gap in r²SCAN+rVV10 is typically 20 to 30% too narrow, by our tests."], "structure": {"cell": {"a": 5.848, "c": 9.899}, "sites": [["Hg", "4d", 0, 0.5, 0.25], ["Si", "2a", 0, 0, 0], ["S", "8i", 0.2278, 0.2278, 0.1008]], "relaxed_in": "r²SCAN+rVV10", "starting_structure": "a calculated one, made by putting other elements into a structure from the Materials Project or the Crystallography Open Database and relaxing it with the learned potential PET-OMat"}, "values": {"electron_mass_mₑ": 0.22, "electron_masses_by_direction_mₑ": {"in the ab plane": 0.19, "along c": 0.32}, "electron_density_of_states_mass_mₑ": 0.22, "effective_density_of_conduction_states_at_300_K_per_cm3": 2.6e+18, "conduction_bottom_at": "Γ", "distance_to_the_next_conduction_band_eV": 2.61, "hole_mass_mₑ": 0.88, "hole_masses_by_direction_mₑ": {"in the ab plane": 1.3, "along c": 0.53}, "hole_density_of_states_mass_mₑ": 1.7, "effective_density_of_valence_states_at_300_K_per_cm3": 5.4e+19, "valence_top_at": "zone-boundary point k = (0.5, 0.5, 0)", "distance_to_the_next_valence_band_eV": 0.3}, "ground_state": {"method": "r²SCAN+rVV10", "program": "dft", "energy_above_hull_meV_per_atom": 12, "magnetic_order": "none"}, "run_times": {"this_property": ["r²SCAN+rVV10 single point with band energies, 2 runs (7 atoms, 75 k-points): 7 s (bands at 40 k-points) and 9 s (bands at 85 k-points) on 4 vCPUs (AMD EPYC).", "r²SCAN+rVV10 single point with band energies, 4 runs (7 atoms, 75 k-points): from 7 s (bands at 214 k-points) to 19 s (bands at 320 k-points) on 16 vCPUs, summing to 41 s.", "BoltzTraP2, band interpolation and Boltzmann transport (7 atoms, 3 bands, 559 irreducible k-points): 17 s on 4 vCPUs (Intel Xeon).", "Together these used 13 vCPU-minutes."]}}